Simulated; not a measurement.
{"formula": "Tm2S3", "space_group": "P2_1/m", "property": "effective masses", "method": {"name": "r²SCAN without spin–orbit coupling or phonons, as the bare bands' conductivity masses, averaged over each edge's carriers at 300 K", "program": "Our DFT code and BoltzTraP2 26.3.1", "known_error": "We have no test with 4f electrons in the core, and in our tests against HSE06 with spin–orbit coupling, r²SCAN's mean masses were 8% off for the electrons of 12 semiconductors and 13% off for the holes of nine, which were mostly too light."}, "notes": ["A carrier's mass is the harmonic mean over directions.", "The distance to the next band is the least at one k-point, among the states within 0.1 eV of the edge.", "Real 4f levels, which are left out, can lie within the gap, and then take the place of a band edge.", "The remaining notes are on the crystal's structure and ground state.", "A real form can lie above another if it is made at high pressure or temperature. DFT can also misrank two forms, as r²SCAN puts rutile above anatase, and hcp Co above bcc.", "Tm is calculated as trivalent, with its 4f electrons held in the core, so their moment and levels are left out. Its PAW file is pslibrary's, regenerated with an added f projector that was set by agreement with VASP.", "Tm's empty 4f level may really lie below the conduction band, and narrow the gap.", "The gap in r²SCAN is typically 20 to 30% too narrow, by our tests."], "caution": "The crystal's structure or ground state is in some doubt; see the notes after the results.", "structure": {"cell": {"a": 10.863, "b": 3.871, "c": 11.111, "beta": 108.89}, "sites": [["Tm", "2e", 0.0436, 0.25, 0.1903], ["Tm", "2e", 0.161, 0.25, 0.5835], ["Tm", "2e", 0.4325, 0.25, 0.3318], ["Tm", "2e", 0.6827, 0.25, 0.0031], ["S", "2e", 0.1103, 0.25, 0.9626], ["S", "2e", 0.3976, 0.25, 0.5633], ["S", "2e", 0.477, 0.25, 0.1133], ["S", "2e", 0.7455, 0.25, 0.7766], ["S", "2e", 0.8084, 0.25, 0.2507], ["S", "2e", 0.919, 0.25, 0.5983]], "relaxed_in": "r²SCAN", "starting_structure": "a measured one from the Crystallography Open Database"}, "values": {"electron_mass_mₑ": 0.71, "electron_masses_by_direction_mₑ": {"along b": 0.39, "at 3° from the normal to the ab plane": 0.9, "at 3° from a": 1.9}, "electron_density_of_states_mass_mₑ": 0.85, "effective_density_of_conduction_states_at_300_K_per_cm3": 2e+19, "conduction_bottom_at": "Γ", "distance_to_the_next_conduction_band_eV": 0.61, "hole_mass_mₑ": 0.77, "hole_masses_by_direction_mₑ": {"along [10−1]": 0.34, "along b": 2.0, "at 2° from [101]": 2.3}, "hole_density_of_states_mass_mₑ": 1.3, "effective_density_of_valence_states_at_300_K_per_cm3": 3.6e+19, "valence_top_at": "Γ", "distance_to_the_next_valence_band_eV": 0.36}, "ground_state": {"method": "r²SCAN", "program": "our DFT code", "energy_above_hull_meV_per_atom": 20, "magnetic_order_without_4f_moments": "none"}, "notes_on_the_results": {"notes": ["The remaining notes are on the crystal's structure and ground state.", "The crystal lies 20 meV per atom above another structure of this formula, a measured one (COD 1537163) in space group Ia-3."]}, "run_times": {"this_property": ["Our DFT code, r²SCAN single point with band energies, 6 runs (20 atoms, 24 k-points): from 12 s (bands at 39 k-points) to 28 s (bands at 320 k-points) on 16 vCPUs (AMD EPYC), summing to 2.1 min.", "BoltzTraP2, band interpolation and Boltzmann transport (20 atoms, 5 bands, 670 irreducible k-points): 23 s on 4 vCPUs (AMD EPYC).", "Together these used 35 vCPU-minutes."]}}